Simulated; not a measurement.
{"title": "Electromigration: the electrons' wind on Si as it jumps into a vacancy of HfSi", "method": "Plane-wave PAW DFT, at 570 eV with a Fermi–Dirac smearing of 0.1 eV and no spin–orbit coupling, in a cell of 128 sites at the cold lattice. r²SCAN relaxed this named jump's ends, from shaken starts, and its path, by a nudged elastic band of five images that also tried three routes to the side, and searched its start and top for lower electronic states. Other routes through the crystal weren't searched here. On a spline through that band, and with no further relaxation, 13 images gave self-consistent Hamiltonians on 4×4×4 k-points, which the program projected on s, p and d orbitals on 2×2×2. The highest energy is that of a parabola through the top three. The wind is from our own script, and not from that program. It sets each Hamiltonian into the infinite crystal, solves for the scattered waves at the Fermi level (broadened by 0.06 eV) to all orders, fills them as a current would with one relaxation time for all, and sums their work on the atom and its yielding neighbours. Between images it interpolates the Hamiltonians by a cubic, and takes more points of that wherever the force peaks. PBEsol, RPBE and LAK take the same path, scaled to each one's own volume of the crystal, and start from the same spin state. This is a jump in the bulk, whereas atoms in a thin line mostly move along its boundaries and faces. LAK's energies aren't given.", "our tests": "From cells of 64 sites to ones of 108 or 125, r²SCAN's K changed by 1 to 11% for the own atoms of Al, Cu and Mo, by 9 µΩ·cm (over half of a value near zero) for Rh's, and by 40% for Ni in NiAl. From about 100 sites to twice as many, it changed by 7% for that jump and by 4% for one of Al in CuAl2. Twice as many images changed it by 2% or less for Mn in Cu and Nb in Al3Nb, by 3 and 12 µΩ·cm (17% and nearly all, of values near zero) for Ir in IrAl and Rh in RhSi, and by 6 to 48% for Co in Cu, Rh, Ir, W and Co2Si, whose electronic state seems to switch on the way. A band of 11 images changed it by at most 5% in five crooked jumps, and twice the broadening raised Mo's by 11%. On unrelaxed jumps in PBEsol, a rough second route through the program's own linear response gave the force at the top within about 15% in Cu and Al and 35% in Mo. The single relaxation time is untested, and matters most where electrons and holes nearly cancel.", "lab check": "This method missed its lab check. Against 14 firmly measured effective charges times resistivities, nearly all in noble or simple metals, the main method had the wrong sign in 1 (sodium, whose cold cell distorted), and erred by a factor of 1.7 on average, with a wrong sign counted as tenfold. Against 14 less certain ones it had the wrong sign in 4, and the factor was 3.3. In transition metals its sign was wrong in 3 of 4. Most measurements include the direct force, and laboratories differ severalfold. We found none for Ru, Mo, Rh, Ir, W or a compound.", "host": {"formula": "HfSi", "structure": "FeB type", "space group": "Pnma (62)", "a, b and c in r²SCAN, Å": [6.869, 3.771, 5.227]}, "jump": {"sites": "from the Si site to another", "length, Å": 3.63, "in units of a, b and c": [0.5, 0.0, -0.22], "its path, in r²SCAN": "With its copies this jump leads only along chains. By itself it then carries matter only that way, so K along the jump needn't be that of the drift."}, "result": {"about": "K is the current's work over the whole jump, divided by the jump's length, the charge e and the current density. It's negative where the atom is pushed along the electrons' flow, towards the anode, and K over the metal's resistivity is the wind's part of this jump's effective charge Z*. The field's direct force isn't in it. An element's measured Z* combines all the jumps that carry it through the crystal, and a solute's also has the flow of vacancies around it.", "the wind's coefficient K, in µΩ·cm, for a current along the jump": {"r²SCAN": 107, "PBEsol": 91, "RPBE": 101, "LAK": 109}, "K with the Fermi level 0.05 eV lower and higher, in r²SCAN": [89], "direction": "As calculated, with the current along the jump, the wind pushes it against the electrons' flow in each method, and their range is 18% of their mean. K's real sign may be the opposite, since this method often had the wrong sign against the few, uncertain measurements in transition metals.", "K for other currents, over the jump's length in their direction, in r²SCAN": {"along a": 51}, "the size of its mean force at 10 MA/cm², in r²SCAN, eV/µm": 0.11, "the highest energy over the start, with no current, eV": {"r²SCAN": 3.53, "PBEsol": 3.47, "RPBE": 3.2}, "rates": {"about": "The common logarithm of (kT/h) exp(−E/kT), per second, for this jump once the vacancy is there, with the highest energy as E. The prefactor is assumed, so it may be a power of ten or two off. In our tests, larger cells changed such barriers by up to 7%, or by up to about 2.5 powers of ten at 105 °C.", "105 °C": {"r²SCAN": -34.1, "PBEsol": -33.3, "RPBE": -29.8}, "400 °C": {"r²SCAN": -13.3, "PBEsol": -12.8, "RPBE": -10.8}}}, "along the path, in r²SCAN": {"the atom's progress along the jump at each image, Å": [0.05, 0.27, 0.53, 0.83, 1.15, 1.48, 1.83, 2.17, 2.52, 2.85, 3.14, 3.38, 3.59], "energy at each image, eV": [0.0, 0.23, 0.89, 1.9, 2.89, 3.42, 3.53, 3.37, 2.88, 1.96, 0.93, 0.24, 0.0], "K in each stretch between images, µΩ·cm": [-312, -227, -60, 235, 389, 210, 132, 275, 357, 165, -14, -237], "its nearest atoms in r²SCAN, Å": {"at the start": ["2 Si at 2.46", "1 Hf at 2.66", "2 Hf at 2.67", "2 Hf at 2.71", "1 Hf at 2.85", "1 Hf at 2.93"], "at the top": ["2 Hf at 2.37", "1 Hf at 2.64", "1 Hf at 2.81"]}, "the whole defect's resistivity, µΩ·cm per at.%": {"by our script, with Ziman's formula, along the jump": {"at the start": 101.0, "at the middle image": 127.0}}}, "series": ["The electrons' wind on the host atoms in conductors for wiring"], "structures, in r²SCAN": {"crystal": {"primitive vectors, Å": [[0.0, 3.7706, 0.0], [0.0, 0.0, 5.2267], [6.869, 0.0, 0.0]], "atoms, Å": ["Hf 1.2055 0.9426 1.956", "Hf 5.6635 2.828 3.2708", "Hf 2.229 2.828 4.5693", "Hf 4.64 0.9426 0.6574", "Si 0.2951 0.9426 4.4999", "Si 6.5739 2.828 0.7268", "Si 3.1394 2.828 1.8866", "Si 3.7296 0.9426 3.3401"], "supercell, in primitive vectors": [[0, 0, 2], [2, 2, 1], [-2, 2, -1]]}, "the jump's two sites, Å": [[0.2951, 0.9426, 4.4999], [3.7296, 0.9426, 3.3401]], "the atom and its nearest at the start, from its first site": ["Si 0.043 0.001 -0.029", "Si -0.576 -1.873 1.442", "Si -0.576 1.874 1.443", "Hf 0.892 0 -2.554", "Hf 1.953 1.869 0.068", "Hf 1.953 -1.869 0.068", "Hf -1.508 1.877 -1.226", "Hf -1.508 -1.878 -1.227", "Hf 0.922 0.001 2.684", "Hf -2.525 0.001 1.383", "Si -3.444 0 -1.161", "Si 0.021 3.751 -0.003", "Si 0.02 -3.751 -0.004", "Si 2.886 1.805 -2.533", "Si 2.886 -1.805 -2.532", "Si -0.591 1.883 -3.772", "Si -0.591 -1.882 -3.773", "Si 2.85 -1.883 2.622", "Si 2.85 1.885 2.622", "Hf 4.346 0.001 1.405"], "the atom and its nearest at the top, from its first site": ["Si 1.845 0 -0.104", "Hf 1.977 2.351 0.15", "Hf 1.977 -2.351 0.15", "Hf 0.9 -0.001 -2.571", "Hf 4.248 0 1.359", "Hf 0.947 0 2.638", "Si 2.889 1.855 -2.497", "Si 2.89 -1.855 -2.497", "Si -0.535 1.856 1.367", "Si -0.535 -1.857 1.368", "Si 2.857 1.94 2.648", "Si 2.857 -1.939 2.648", "Hf -1.491 1.891 -1.219", "Hf -1.492 -1.891 -1.219", "Hf 5.355 1.899 -1.219", "Hf 5.355 -1.899 -1.219", "Si -0.092 3.842 0.004", "Si -0.091 -3.842 0.003", "Si 3.506 3.859 -1.226", "Si 3.506 -3.858 -1.226", "Si 3.419 0 4.045"]}, "run_times": ["r²SCAN relaxation of the perfect crystal (8 atoms): 45 s on 8 vCPUs (AMD EPYC).", "r²SCAN relaxations and nudged elastic band in the DFT code, in which at least one calculation stopped for want of memory (127 atoms): 4,875 s on 16 vCPUs (AMD EPYC).", "r²SCAN relaxations and nudged elastic band in the DFT code (127 atoms): 298 s on one H100.", "r²SCAN single points along a jump, with their models in local orbitals, in the DFT code (127 atoms): 6,249 s on 32 vCPUs (AMD EPYC).", "PBEsol stresses of the perfect crystal, for its volume, in the DFT code (8 atoms): 83 s on 8 vCPUs (AMD EPYC).", "PBEsol single points along a jump, with their models in local orbitals, in the DFT code (127 atoms): 8,860 s on 32 vCPUs (Intel Xeon).", "RPBE stresses of the perfect crystal, for its volume, in the DFT code (8 atoms): 84 s on 8 vCPUs (AMD EPYC).", "RPBE single points along a jump, with their models in local orbitals, in the DFT code (127 atoms): 4,820 s on 32 vCPUs (AMD EPYC).", "LAK stresses of the perfect crystal, for its volume, in the DFT code (8 atoms): 76 s on 8 vCPUs (AMD EPYC).", "LAK single points along a jump, with their models in local orbitals, in the DFT code (127 atoms): 5,220 s on 32 vCPUs (AMD EPYC).", "r²SCAN residual resistivity in the DFT code (127 atoms): 1,075 s on 16 vCPUs (Intel Xeon 6975P-C)."]}